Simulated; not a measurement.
{"formula": "NaTlZnF6", "space_group": "P-31c", "property": "band gap", "method": {"name": "HSE06, without phonons or spin–orbit coupling, but for the values that name the coupling", "program": "dft"}, "notes": ["HSE06's band edges were sought on its k-mesh, at points where the ground state's bands lie at or near their edges, and where its own levels pointed to a narrower gap. So a place that symmetry doesn't fix is usually taken from those bands, and is only rough.", "The change that spin–orbit coupling makes to the gap is from HSE06 made self-consistent with it.", "Coordinates of k are in the reciprocal axes of the conventional cell."], "values": {"band_gap_eV": 4.93, "gap_type": "indirect", "valence_top_at": "near k = (0.66, −0.33, 0.44)", "conduction_bottom_at": "Γ", "least_direct_gap_eV": 4.99, "least_direct_gap_at": "Γ", "band_gap_with_spin_orbit_eV": 4.93, "least_direct_gap_with_spin_orbit_eV": 4.98}, "structure": {"cell": {"a": 5.566, "c": 9.341}, "sites": [["Na", "2b", 0, 0, 0], ["Tl", "2c", "1/3", "2/3", 0.25], ["Zn", "2d", "2/3", "1/3", 0.25], ["F", "12i", 0.0198, 0.3624, 0.6337]], "relaxed_in": "r²SCAN", "starting_structure": "a calculated one from the Alexandria database"}, "ground_state": {"method": "r²SCAN", "program": "dft", "energy_above_hull_meV_per_atom": 34, "band_gap_eV": 3.29, "band_gap_with_spin_orbit_eV": 3.29, "magnetic_order": "none"}, "notes_on_the_results": {"on_the_method": {"known_error": "In our tests on ten ionic halides to which it gave 4 to 6 eV, HSE06 was 1.1 to 2.6 eV narrower than the measured band gap."}}, "run_times": {"this_property": ["HSE06 single point with band energies, 2 runs (18 atoms, bands at 1 k-point): 17 s (18 k-points) and 19 s (32 k-points) on 16 vCPUs (Intel Xeon).", "HSE06+SOC single point with band energies (18 atoms, 18 k-points, bands at 1 k-point): 2.0 min on 16 vCPUs (Intel Xeon).", "Together these used 42 vCPU-minutes."]}}